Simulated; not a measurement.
{"material": "I4/mmm Pt₂Si(101) on P2₁/m Pt₆Si₅(001)", "family": "joints between two conductors", "design": {"substrate": "Pt6Si5", "film": "Pt2Si", "fit": 1}, "method": "One abrupt interface between two stoichiometric slabs in vacuum, at 0 K, with the film strained to the substrate. Each crystal was relaxed beforehand in r²SCAN+rVV10 in VASP. The learned potential PET-MAD ranked its faces and endings, and with D3 chose the arrangement, and but for a ferromagnet set the film's thinning and inner displacements and each slab's far face, which DFT holds as they are. r²SCAN+rVV10 in our DFT code (PAW, 480 eV, dipole correction) relaxed up to 6 Å on each side of the interface, and the same atoms of each slab alone, for up to three pairs of endings. The values are those of the pair with the highest work of separation less what its two cuts cost in the potential.", "check_against_measurements": {"summary": "The works were compared with published values for 30 pairs. The 6 pairs of solid elements, whose values rest on estimated surface energies, were 0.27 J/m² off (root mean square), but the 24 of a metal on a carbide, nitride or boride, mostly measured as liquid drops and then raised by 28% (the median by which the solid metals' calculated surface energies exceed their liquids' measured surface tensions), were 1.3 J/m² too high on average, and their differences hardly beat predicting none (1.15 against 1.26 J/m²). The work functions of 41 faces, nearly all of elements, were 0.31 eV off, and 0.11 eV too low on average. Works between other compounds, and the distance, are unchecked. About a fifth of the library was added after this comparison: most of its magnets, ordered alloys and semimetals, every crystal of over 24 atoms, and those with Pr, Nd or a noble gas.", "properties": {"work of separation": {"bar": "missed, with an error in a change of 1.18 J/m², against a bar of 0.45 and 1.44 for predicting no change", "least_change_taken_as_resolved": "1.45 J/m²"}, "contact potential": {"bar": "missed, with an error in a change of 0.41 eV, against a bar of 0.30 and 0.82 for predicting no change", "least_change_taken_as_resolved": "0.45 eV"}}}, "known_limit": "Where a line on other endings gives only their values, their warnings weren't printed. Such an ending may have a field, charge in its bands, next to no gap or rearranged atoms, as about half of those in a test of junctions did.", "warnings": ["Nothing tests whether the two crystals would react, or whether this interface could be grown. Other faces, endings or oxygen contents can give very different values."], "substrate": {"formula": "Pt6Si5", "space_group": "P2_1/m", "lattice_lengths_A": [6.174, 3.518, 15.455], "face": "(001)", "cells_in_the_ending": 1, "outer_planes_before_relaxing": "Pt, PtSi at 0.4 Å, Si at 1.7 Å, PtSi at 2.6 Å", "bare_work_function_eV": 5.21}, "film": {"formula": "Pt2Si", "space_group": "I4/mmm", "lattice_lengths_A": [3.938, 3.938, 5.954], "face": "(101)", "cells_in_the_ending": 1, "outer_planes_before_relaxing": "Pt, Si at 0.8 Å, Pt at 1.6 Å", "bare_work_function_eV": 5.12}, "fit": "3 cells of Pt₂Si(101) on 2 of Pt₆Si₅(001), with [13-1] along [010], in 43.4 Å² and 80 atoms; the film is strained by +3.6% and −0.5% in the plane and −1.6% along its normal", "values": {"work_of_separation_J_per_m2": 2.72, "shortest_distance_across_A": 2.47, "contact_potential_eV": -0.09}, "standard_errors": {"work_of_separation_J_per_m2": 0.07, "shortest_distance_across_A": 0.06}, "definitions": {"work_of_separation_J_per_m2": "The energy to part the interface into two relaxed slabs, with the film still strained.", "shortest_distance_across_A": "The shortest distance between an atom of the substrate and one of the film.", "contact_potential_eV": "The film's work function less the substrate's, on the bare faces that join.", "standard_errors": "Rough allowances for tied endings, a field in a slab or charge in r²SCAN's bands. They aren't statistical, and leave out the method's own error."}, "search": ["the learned potential PET-MAD, with D3's dispersion, relaxed 48 placings of 3 pairs of endings, and has a work of separation of 3.02 J/m² for this one", "Pt₆Si₅ ends, before relaxing and in one cell of its face, in Pt, PtSi at 0.4 Å, Si at 1.7 Å, PtSi at 2.6 Å", "Pt₂Si ends, before relaxing and in one cell of its face, in Pt, Si at 0.8 Å, Pt at 1.6 Å"], "other_endings": ["in the same DFT with Pt₆Si₅ ending in PtSi, Pt at 0.4 Å, Pt at 2.0 Å, PtSi at 2.3 Å, which ranks 0.04 J/m² behind: contact potential −0.10 eV and work of separation 2.85 J/m²", "in the same DFT with Pt₆Si₅ ending in Si, PtSi at 0.8 Å, Pt₂ at 2.5 Å, which ranks 0.22 J/m² behind: contact potential −0.02 eV and work of separation 2.65 J/m²", "another pair of endings ties with the first, in this ranking or in the potential's alone, so its values could have come first"], "bonding": "shortest distance across 2.47 Å (Si–Pt, the film's atom first); contacts within 1.17 times their covalent radii and 0.7 Å of both atoms' shortest: Si–Pt 2.3 per nm² at 2.47 Å, Pt–Si 4.6 per nm² at 2.67–2.77 Å, Pt–Pt 16.1 per nm² at 2.67–2.98 Å", "structure": {"cell_A": [[-7.036, 0.0, 0.0], [-3.518, -6.174, 0.0], [0.0, 0.0, 40.32]], "symbols": "Pt Si Pt Si Pt Si Pt Pt Si Si Pt Pt Si Si Pt Pt Si Pt Si Pt Si Pt Pt Si Pt Si Pt Si Pt Pt Si Si Pt Pt Si Si Pt Pt Si Pt Si Pt Si Pt Pt Si Pt Pt Si Pt Pt Si Pt Pt Si Pt Pt Si Pt Pt Si Pt Pt Si Pt Pt Si Pt Pt Si Pt Pt Si Pt Pt Si Pt Pt Si Pt", "substrate_atoms": 44, "positions_from_the_learned_potential_A": [[-4.39, -1.56, 7.0], [-4.39, -5.39, 7.12], [-6.15, -3.83, 7.16], [-6.15, -1.81, 8.54], [-4.4, -0.2, 9.46], [-6.16, -4.6, 9.37], [-6.16, -1.91, 10.97], [-4.4, -4.19, 11.04], [-4.4, -0.45, 11.89], [-6.16, -3.55, 12.75], [-6.16, -1.22, 13.71], [-4.4, -4.96, 13.76], [-4.4, -2.62, 14.73], [-6.16, -5.73, 15.59], [-6.1, -1.97, 16.43], [-4.39, -4.28, 16.51], [-4.39, -1.58, 18.13], [-6.14, -5.95, 18.07], [-4.39, -4.4, 18.95], [-4.34, -2.47, 20.33], [-6.16, -0.99, 20.31], [-6.2, -4.7, 20.58], [-7.91, -1.56, 7.0], [-7.91, -5.39, 7.12], [-2.64, -3.83, 7.16], [-2.64, -1.81, 8.54], [-0.88, -0.2, 9.46], [-2.64, -4.6, 9.37], [-2.64, -1.91, 10.97], [-7.92, -4.19, 11.04], [-0.88, -0.45, 11.89], [-2.64, -3.55, 12.75], [-2.64, -1.22, 13.71], [-7.92, -4.96, 13.76], [-7.92, -2.62, 14.73], [-9.67, -5.73, 15.59], [-2.71, -1.94, 16.43], [-7.93, -4.24, 16.49], [-7.93, -1.78, 17.99], [-9.71, -6.0, 18.05], [-7.95, -4.44, 18.92], [-7.98, -2.45, 20.26], [-2.64, -0.86, 20.3], [-9.69, -4.84, 20.56], [-5.58, -1.83, 33.32], [-3.23, -1.83, 32.92], [-7.93, -5.95, 31.97], [-3.24, -1.85, 30.4], [-7.92, -5.98, 29.59], [-5.57, -1.87, 28.81], [-7.86, -6.1, 27.17], [-5.5, -1.99, 26.4], [-3.12, -2.02, 25.61], [-5.43, -2.0, 24.04], [-6.71, -4.13, 22.94], [-4.3, -0.17, 22.2], [-5.58, -5.95, 33.32], [-10.26, -5.95, 32.92], [-4.41, -3.89, 31.97], [-10.28, -5.97, 30.4], [-4.41, -3.92, 29.59], [-5.57, -5.99, 28.81], [-4.34, -4.04, 27.17], [-5.52, -6.09, 26.39], [-10.21, -6.15, 25.57], [-5.6, -6.08, 24.03], [-3.16, -2.08, 23.16], [-4.32, -4.1, 22.59], [-9.1, -3.89, 33.32], [-6.74, -3.89, 32.92], [-7.93, -1.84, 31.97], [-6.76, -3.91, 30.4], [-7.92, -1.86, 29.59], [-9.09, -3.93, 28.81], [-7.86, -1.99, 27.17], [-9.02, -4.07, 26.37], [-6.68, -4.03, 25.57], [-8.98, -4.24, 23.98], [-10.18, -6.14, 23.03], [-7.85, -2.02, 22.88]], "relaxed_positions_A": [[-4.39, -1.56, 7.0], [-4.39, -5.39, 7.12], [-6.15, -3.83, 7.16], [-6.15, -1.81, 8.54], [-4.4, -0.2, 9.46], [-6.16, -4.6, 9.37], [-6.16, -1.91, 10.97], [-4.4, -4.19, 11.04], [-4.4, -0.45, 11.89], [-6.16, -3.55, 12.75], [-6.16, -1.22, 13.71], [-4.4, -4.96, 13.76], [-4.4, -2.62, 14.73], [-6.16, -5.73, 15.59], [-6.08, -1.97, 16.42], [-4.39, -4.29, 16.51], [-4.4, -1.56, 18.13], [-6.13, -5.94, 18.07], [-4.41, -4.38, 18.94], [-4.36, -2.45, 20.32], [-6.16, -0.94, 20.31], [-6.21, -4.7, 20.59], [-7.91, -1.56, 7.0], [-7.91, -5.39, 7.12], [-2.64, -3.83, 7.16], [-2.64, -1.81, 8.54], [-0.88, -0.2, 9.46], [-2.64, -4.6, 9.37], [-2.64, -1.91, 10.97], [-7.92, -4.19, 11.04], [-0.88, -0.45, 11.89], [-2.64, -3.55, 12.75], [-2.64, -1.22, 13.71], [-7.92, -4.96, 13.76], [-7.92, -2.62, 14.73], [-9.67, -5.73, 15.59], [-2.72, -1.94, 16.43], [-7.92, -4.24, 16.49], [-7.92, -1.78, 17.98], [-9.71, -5.99, 18.04], [-7.95, -4.41, 18.9], [-7.96, -2.43, 20.26], [-2.64, -0.85, 20.29], [-9.7, -4.8, 20.52], [-5.55, -1.88, 33.34], [-3.2, -1.88, 32.93], [-7.91, -5.99, 31.98], [-3.22, -1.89, 30.41], [-7.9, -6.02, 29.6], [-5.55, -1.91, 28.82], [-7.83, -6.14, 27.18], [-5.47, -2.03, 26.41], [-3.1, -2.06, 25.61], [-5.43, -2.02, 24.05], [-6.72, -4.12, 22.94], [-4.33, -0.16, 22.23], [-5.55, -5.99, 33.34], [-10.24, -5.99, 32.93], [-4.39, -3.94, 31.98], [-10.25, -6.01, 30.41], [-4.38, -3.96, 29.6], [-5.55, -6.03, 28.82], [-4.31, -4.09, 27.18], [-5.5, -6.14, 26.4], [-10.2, -6.17, 25.6], [-5.61, -6.08, 24.04], [-3.16, -2.07, 23.15], [-4.3, -4.1, 22.56], [-9.07, -3.93, 33.34], [-6.72, -3.93, 32.93], [-7.91, -1.88, 31.98], [-6.74, -3.95, 30.41], [-7.9, -1.91, 29.6], [-9.07, -3.97, 28.82], [-7.83, -2.03, 27.18], [-8.99, -4.11, 26.39], [-6.66, -4.06, 25.59], [-8.98, -4.25, 24.0], [-10.2, -6.17, 23.09], [-7.86, -2.03, 22.9]], "largest_force_eV_per_A": 0.022}, "run_times": ["structure search with the learned potential PET-MAD and D3 (80 atoms): 178 s on 16 vCPUs (AMD EPYC).", "r²SCAN+rVV10 relaxation of a slab in our DFT code, 7 runs (36 to 80 atoms): 33 to 263 s each on 16 vCPUs (AMD EPYC, Intel Xeon).", "r²SCAN+rVV10 single point of a slab in our DFT code, 7 runs (36 to 80 atoms): 36 to 154 s each on 16 vCPUs (AMD EPYC)."]}